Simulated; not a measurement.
{"formula": "MgBe2Te3", "space_group": "Cc", "property": "piezoelectric response", "method": {"name": "r²SCAN+rVV10, from the Berry phases and stresses of strained cells, the Born charges and the vibrations at Γ, at 0 K, with the response to a field in r²SCAN", "program": "dft", "known_error": "In our tests of r²SCAN on three crystals like wurtzite, d₃₃ was 2 to 20% from the measured one, and a soft crystal's coefficients, or those whose electrons' and atoms' parts largely cancel, can be much further off."}, "notes": ["The coefficients are the independent ones of one domain, in Voigt's notation, with x along a and y in the plane of a and b. e is for a held strain, and d for a free crystal.", "The values leave out spin–orbit coupling.", "The remaining notes are on the crystal's structure and ground state.", "The gap in r²SCAN+rVV10 is typically 20 to 30% too narrow, by our tests.", "With spin–orbit coupling a gap in r²SCAN+rVV10 is usually too narrow, so it needn't be nearer the real one than the gap without."], "caution": "Some of these results are doubtful; see the notes after them.", "values": {"largest_longitudinal_e_C_per_m2": 0.07, "largest_longitudinal_d_pC_per_N": 1.0, "largest_shear_d_pC_per_N": 1.6, "size_of_hydrostatic_d_pC_per_N": 0.4, "largest_longitudinal_g_mV_m_per_N": 12.9, "largest_thickness_coupling_k2_percent": 0.1, "largest_shear_thickness_coupling_k2_percent": 0.1, "largest_clamped_film_e31f_C_per_m2": 0.06, "largest_harvesting_figure_GPa": 0.1, "e_C_per_m2": {"e11": -0.03, "e12": 0.0, "e13": 0.02, "e15": -0.04, "e24": -0.04, "e26": 0.01, "e31": -0.04, "e32": -0.04, "e33": 0.01, "e35": -0.02}, "d_pC_per_N": {"d11": -0.2, "d12": -0.1, "d13": 0.3, "d15": -1.5, "d24": -1.6, "d26": 0.1, "d31": -0.3, "d32": -0.5, "d33": 0.3, "d35": -1.0}, "elastic_constants_GPa": {"C11": 93.8, "C12": 36.5, "C13": 26.3, "C22": 95.7, "C23": 28.7, "C33": 94.3, "C44": 26.1, "C55": 23.0, "C66": 29.3, "C15": 8.8, "C25": -6.9, "C35": -0.4, "C46": -7.8}}, "structure": {"cell": {"a": 7.219, "b": 12.614, "c": 7.152, "beta": 108.58}, "sites": [["Mg", "4a", 0, 0.0862, 0], ["Be", "4a", 0.0011, 0.4165, 0.9937], ["Be", "4a", 0.497, 0.2427, 0.9929], ["Te", "4a", 0.3554, 0.3986, 0.0976], ["Te", "4a", 0.3602, 0.233, 0.6262], ["Te", "4a", 0.4034, 0.08, 0.1295]], "relaxed_in": "r²SCAN+rVV10", "starting_structure": "a calculated one from the Alexandria database"}, "ground_state": {"method": "r²SCAN+rVV10", "program": "dft", "energy_above_hull_meV_per_atom": 45, "magnetic_order": "none"}, "notes_on_the_results": {"notes": ["The longitudinal e is largest in size along (x, y, z) = (0.86, 0.00, 0.50), at −0.07 C/m². Of that, −0.52 comes from the electrons with the atoms held, and +0.45 from the atoms' shifts.", "A plate's most nearly longitudinal thickness vibration has a coupling k² of up to 0.1%, with the plate's normal along (x, y, z) = (0.84, 0.00, 0.55). Along it, the static permittivity with the cell held is 8.3, and the stiffness against stretching is 96 GPa. A shear thickness vibration's k² is up to 0.1%, with the normal along (x, y, z) = (0.41, 0.00, 0.91). Its motion is along (x, y, z) = (0.92, 0.00, −0.38), with an e of 0.05 C/m² in size and a stiffness at zero field of 33.6 GPa. The static permittivity along that normal is 8.3.", "In a film that its substrate holds in the plane, the transverse coefficient e₃₁,f, which is the charge on its faces for a stretch in the plane, is up to 0.06 C/m² in size, with the film's normal along (x, y, z) = (0.61, 0.61, 0.52). With that normal, e₃₁,f is +0.06 C/m² for a stretch along (x, y, z) = (−0.37, −0.36, 0.86), against −0.02 for one across that. Of the +0.06, +0.46 comes from the electrons with the atoms held, and −0.40 from the atoms' shifts. The harvesting figure e₃₁,f²/ε is up to 0.1 GPa, with the normal along (x, y, z) = (0.56, 0.65, 0.52), where the film's relative permittivity is 8.3.", "In size, the largest longitudinal d is 1.0 pC/N, along (x, y, z) = (0.83, 0.00, 0.56). The largest voltage coefficient g of a plate with electrodes on its faces, which is d over the free crystal's permittivity, both along its normal, is 12.9 mV m/N, along (x, y, z) = (0.83, 0.00, 0.56). The largest shear coefficient of any cut is 1.6 pC/N in size, with the field along (x, y, z) = (0.37, 0.00, 0.93), and the shear in a plane that contains the field. The hydrostatic coefficient, which is the polarisation that an equal pressure on all sides gives, is 0.4 pC/N in size.", "No total e here reaches 0.1 C/m², and two programs' values can differ by 0.02 C/m², so e and the figures that follow from it are rough."]}, "run_times": {"this_property": ["r²SCAN+rVV10 finite-difference Γ-point phonons with their ground state (12 atoms, 60 k-points): 3.5 min on 16 vCPUs (AMD EPYC).", "r²SCAN DFPT permittivity and Born charges with their ground state (12 atoms, 60 k-points, further k-points of its own for the field's response): 4 s on one H100 GPU.", "r²SCAN+rVV10 single point with Berry-phase polarisation, 5 runs (12 atoms, 4×4×4 k-mesh): 95 s to 1.7 min each on 4 vCPUs (AMD EPYC), summing to 8.2 min.", "r²SCAN+rVV10 single point with Berry-phase polarisation, 4 runs (12 atoms, 4×4×4 k-mesh): 34 to 43 s each on 16 vCPUs (AMD EPYC), summing to 2.6 min.", "Together these used 2.2 vCPU-hours and 4 s of an H100."]}}